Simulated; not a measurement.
{"formula": "Li2ZnCoF6", "space_group": "R3", "property": "magnetic ground state among collinear orders", "method": {"name": "r²SCAN+U (U = 2.3 eV on Co)", "program": "dft", "known_error": "On oxides and halides with a U in our tests, it told rightly whether a magnet has a net moment or is an antiferromagnet in 158 of 184, missed measured ordered moments by 0.3 μB on average, and gave an order to 10 of 11 that really have none. Its competing phases and elements may have used any of our builds. Put on one zero, their energies agreed within 0.13 meV per atom in nine of ten, but about one magnetic run in fifty ended in another state."}, "notes": ["The moments are spins alone, and a site's is that within a sphere whose radius is about 0.4 of its atom's shortest bond.", "In our tests on five chlorides and bromides, the gap in r²SCAN with a U was up to 1.5 eV too narrow. We have tested no fluoride, whose gap may be several eV too narrow."], "caution": "Some of these results are doubtful; see the notes after them.", "structure": {"cell": {"a": 5.084, "c": 13.759}, "sites": [["Li", "3a", 0, 0, 0], ["Li", "3a", 0, 0, 0.4972], ["Zn", "3a", 0, 0, 0.2065], ["Co", "3a", 0, 0, 0.706], ["F", "9b", 0.0238, 0.3624, 0.7735], ["F", "9b", 0.0229, 0.6654, 0.2737]], "relaxed_in": "r²SCAN+U (U = 2.3 eV on Co)", "starting_structure": "a calculated one from the Alexandria database"}, "values": {"magnetic_order": "ferromagnetic", "kind_of_order_is_decided_in_this_method": false, "net_moment_μB_per_formula_unit": 3.0, "magnetisation_T": 0.34, "site_moments_μB": {"Co": 2.63}, "list_of_orders": [{"order": "spins opposed in none of the Co–Co pairs at 5.08 Å and all at 5.45 Å", "energy_meV_per_magnetic_atom": -0.2}, {"order": "spins opposed in 2/3 of the Co–Co pairs at 5.08 Å and 2/3 at 5.45 Å", "energy_meV_per_magnetic_atom": -0.2}, {"order": "spins opposed in 2/3 of the Co–Co pairs at 5.08 Å and 1/3 at 5.45 Å", "energy_meV_per_magnetic_atom": -0.1}, {"order": "parallel spins", "energy_meV_per_magnetic_atom": 0}]}, "ground_state": {"method": "r²SCAN+U", "program": "dft", "energy_above_hull_meV_per_atom": 13}, "notes_on_the_results": {"notes": ["By their coarse meshes of k-points, the list's energies can be several meV off.", "The lowest orders that were compared lie within 1 meV per magnetic atom of each other, so in this method the crystal would order only below about 10 K, if at all, unless other pairs of spins couple more strongly.", "The magnetic order is undecided, since the lowest states are too close to rank with confidence. One of them has opposed spins and no net moment, and the values are for another.", "No state is clearly lower than this one, of those found from five collinear starts. The list's distances and energies, per Co, are from rougher runs with fewer k-points, on the structure relaxed from parallel spins. With the full k-points, and relaxed only where that promised a gain, the best other state lies 0.2 meV per Co lower. That is so slight that parallel spins are shown by convention. The list leaves out the state without moments, which lies at +2959.", "The electrons with a U may settle in several states, and this is the lowest that a search found in this cell."]}}